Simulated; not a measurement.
{"formula": "LiFe(SO4)(OH)", "space_group": "P2_1/c", "property": "magnetic ordering temperature, exchange couplings and magnons", "method": {"name": "r²SCAN+U (U = 2.5 eV on Fe) fit to collinear orders' energies, with a classical Monte Carlo", "program": "The DFT code and UppASD 6.0.2", "known_error": "On oxides and fluorides with a U it was mostly too low, and came within a quarter of the measured ordering temperature for 7 of 9 in our first test but only 1 of 11 in a second, where it gave 0.1 to 2 times the measured one, and it was far too high for a ferromagnetic iodide."}, "notes": ["These values belong to the calculated collinear order, which may well not be the real one, and another order would have others.", "The couplings are from the energies of collinear orders, with the relaxed crystal held. 16 runs were made, in cells of up to 72 atoms. The k-meshes have 12 to 24 points.", "The Curie–Weiss temperature is much rougher than an ordering temperature, and can have the wrong sign where couplings compete.", "A coupling's neighbours are the number of such pairs that an atom of its first site has, on average.", "With the same couplings, quantum spins S would have mean-field and Curie–Weiss temperatures (S + 1)/S times as large as these classical ones.", "With a U the couplings and magnons may still be too strong. Classical spins order too low, which can hide that in the temperature.", "The remaining notes are on the crystal's structure and ground state.", "In our tests on oxides, the gap in r²SCAN with a U missed measured ones by 0.5 eV on average, and was about as often too wide as too narrow.", "r²SCAN+U can choose the wrong magnetic order, or give one to a crystal that really has none."], "caution": "Some of these results are doubtful; see the notes after them.", "structure": {"cell": {"a": 9.567, "b": 5.501, "c": 7.393, "beta": 109.41}, "sites": [["Li", "4e", 0.0794, 0.0697, 0.3196], ["Fe", "4e", 0.4442, 0.2371, 0.3723], ["H", "4e", 0.3286, 0.0042, 0.5922], ["S", "4e", 0.2083, 0.5656, 0.5109], ["O", "4e", 0.0949, 0.077, 0.8648], ["O", "4e", 0.1576, 0.6824, 0.0138], ["O", "4e", 0.237, 0.0491, 0.2016], ["O", "4e", 0.3494, 0.5636, 0.4649], ["O", "4e", 0.4273, 0.0755, 0.6258]], "relaxed_in": "r²SCAN+U (U = 2.5 eV on Fe)", "starting_structure": "a measured one from the Crystallography Open Database"}, "values": {"neel_temperature_K": 44, "mean_field_temperature_K": 102, "curie_weiss_temperature_K": -79, "model_keeps_the_order": true, "magnon_bandwidth_meV": 15, "fastest_magnon_speed_km_per_s": 5.2, "mean_spins_with_what_they_induce_μB": {"Fe": 4.0}, "chief_couplings": [{"pair": "Fe–Fe", "distance_Å": 3.19, "neighbours": 1, "spins": "parallel", "J_meV": 2.62}, {"pair": "Fe–Fe", "distance_Å": 3.42, "neighbours": 1, "spins": "parallel", "J_meV": 0.36}, {"pair": "Fe–Fe", "distance_Å": 3.64, "neighbours": 2, "spins": "opposed", "J_meV": -5.61}, {"pair": "Fe–Fe", "distance_Å": 3.7, "neighbours": 2, "spins": "opposed", "J_meV": -6.1}]}, "ground_state": {"method": "r²SCAN+U", "program": "dft", "energy_above_hull_meV_per_atom": 0, "magnetic_order": "antiferromagnetic"}, "notes_on_the_results": {"notes": ["They are fitted to E = −Σ J e·e over pairs of unit vectors, so a positive J favours parallel spins. There are 8 couplings, out to 8.5 Å, which take in those of longer bonds. Of the couplings, 4 are too small to tell from none, and taken as none. The fit has no separate term for 4 bonds within that reach. The fit misses the energies by 0.05 meV per spin, where those energies span 23 meV per spin.", "All of one atom's couplings add up to: Fe +26.4 meV. In such a sum each counts as positive where it favours this order. In the model, parallel spins lie 23 meV per spin above this order, with the structure held.", "In the model this order is stable against every small turn, so no spiral, canting or other order lies lower.", "In one direction its order has next to no stiffness, since its layers or chains are hardly coupled or since couplings cancel, and a lone layer or chain of such spins never quite orders. So the Monte Carlo's figure is only an estimate: the temperature at which the order spreads across the finite sample that was simulated, or across one of its layers. Whether and where the real crystal orders would depend on its anisotropy and on quantum fluctuations, which are left out.", "The magnons are from linear spin-wave theory without anisotropy. The long waves' speed in the slowest direction couldn't be settled.", "The remaining notes are on the crystal's structure and ground state.", "One compound that might be among its lowest competing phases, Fe₇S₈ (from the Materials Project, space group P3_121, with 45 atoms in its primitive cell), went uncalculated, so the energy above the hull may be too low."]}, "run_times": {"this_property": ["r²SCAN+U single point, 16 runs (spin-polarised): from 15 s (36 atoms, 24 k-points) to 38 s (72 atoms, 12 k-points) on 16 vCPUs (AMD EPYC), summing to 7.1 min.", "UppASD, classical Heisenberg Monte Carlo temperature scan with the model's ground state and spin waves (4 spins and 12 couplings per cell, supercells of some thousands of spins): 38 s on 16 vCPUs (AMD EPYC).", "Together these used 2.1 vCPU-hours."]}}